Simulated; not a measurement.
{"conductor": "MoSi2 (C11b)", "space_group": "I4/mmm (139)", "shape": "a free-standing (101) film with both faces ending in Si that, as cut, lies 0.99 Å above the next layer, of Mo", "atoms_in_the_bare_cut's_repeat": "Mo4Si8", "cover_on_the_upper_face": "O", "nominal_thickness_nm_at_r²SCAN's_lattice": 1.19, "series": ["The (101) films of MoSi2 (C11b) with both faces ending in Si that, as cut, lies 0.99 Å above the next layer, of Mo, with O on the upper face", "Covers on the 1.19 nm (101) film of MoSi2 (C11b) with both faces ending in Si that, as cut, lies 0.99 Å above the next layer, of Mo"], "about": "The ballistic conductance counts the channels that are open along the current, with the atoms at rest. It's the most that this perfect periodic structure could pass, with ideal contacts, and isn't a resistivity: a real line conducts far less once it's longer than a mean free path, and roughness can scatter its surface's states most.", "method": "Plane-wave PAW DFT in VASP, in r²SCAN, PBEsol and RPBE, at 450 eV, with the datasets O, Si and Mo_pv, about 13 Å of vacuum and no dipole correction. The structure is r²SCAN's, and in PBEsol and RPBE it's scaled evenly to that method's own bulk volume, without being relaxed again. The self-consistent run, which gives the work function, has a Gaussian smearing of 0.06 eV, and k-points that span 60 Å or more. In its fixed potential we took the bands and their slopes at 252 k-points in r²SCAN. Our own script then continued each level linearly across its cell of that mesh, found the chemical potential at 300 K, and averaged the number of open channels over the electrons' energies. The bulk's values are calculated likewise, along the same direction. The nominal thickness is that of a layer that holds the conductor's atoms at the bulk's mean volume for an atom. The adsorption energy is over the bare film and half of a molecule of O2, at 0 K and with no zero-point energy, so a negative one binds. 1 fΩ m² is 10⁻¹⁵ Ω m², and one quantum is 77.5 µS.", "structure_found_by": "It's a flat cut through the crystal. It keeps r²SCAN's bulk lattice along its plane, in the shortest repeat. PBEsol relaxed all its atoms, both as cut and from a shaken start with no symmetry. The shaken one ended no lower, to within 5 meV, so r²SCAN then relaxed the other. Longer repeats and other packings weren't searched, so it needn't be the lowest form, and a real film might reconstruct or break up. One O atom in each repeat was then set on the upper face at 6 places in turn, and the whole film was shaken and relaxed in PBEsol. Those ended up to 0.63 eV apart, and r²SCAN relaxed the lowest, in any symmetry that it nearly had and that cost it no energy. It did the same for the next that was over 0.02 eV higher, and this is the lower of the two. Other coverages, other orders and starts beneath the face weren't tried. The cover has one atom in each repeat of the bare film, or 7.4 per nm². It's perfectly ordered, so it changes the bands but scatters nothing. Its atoms lie 3.2 Å apart, in rows that are 4.2 Å apart and run at 0° to [010] and 69° to [1-1-1]. r²SCAN's relaxation has 0.1 eV of smearing, and k-points that span 40 Å or more. With those it also tried a start with parallel moments and one with mixed signs. No moment of 0.1 μB stayed that lowers the cell by 3 meV, so the final runs start with no spin.", "tests": "Our sums gave free electrons' exact conductance within 1% in one, two and three dimensions, but they can miscount at a node or a small gap, usually upwards, unless the mesh there is very fine. Several metals' bulk conductances are within about 1% of those that a second code, our DFT code, gave by another method, and CoSi's and CuAl2's within 3%. A finer mesh moved most tested bulks' by at most about 1%. In seven films, of Cu, Ru, Mo, NiAl, MoP, CoSi and NbAs, a cutoff of 600 eV, 5 Å more vacuum, denser k-points or a finer mesh for the bands moved r²SCAN's conductance by at most 1.1%, its excess energy by 0.4% and its work function by 0.03 eV (0.7%). ", "lab_check": "The conductance hasn't been checked against measurements. The work functions missed our check, on 24 clean faces of ten elements, in films of 1.5 nm or more, against Derry, Kern and Worth's recommended values (as arXiv:1902.07811 quotes them). On average r²SCAN's were 0.28 eV (5.9%) off, PBEsol's 0.20 eV (4.2%) and RPBE's 0.41 eV (8.7%), mostly too low, where our mark was 5%. Their changes between faces were 38 to 43% off, against a mark of 35%, though about 89% had the right sign.", "results": {"r²SCAN": {"ballistic_conductance_along": {"[010]": {"in_quanta_of_2e2_over_h_per_nm_of_width": 6.82, "per_area_of_the_cross_section_per_fOhm_m2": 0.446, "the_bulk's_per_fOhm_m2": 0.108, "over_the_bulk's": 4.12, "over_the_bare_film's": 0.914, "quanta_with_the_chemical_potential_shifted_by_eV": {"-0.2": 8.37, "-0.1": 8.33, "+0.1": 5.59, "+0.2": 5.56}, "conductivity_over_the_bulk's_if_all_states_had_one_lifetime": 2.31}, "[1-1-1]": {"in_quanta_of_2e2_over_h_per_nm_of_width": 5.39, "per_area_of_the_cross_section_per_fOhm_m2": 0.352, "the_bulk's_per_fOhm_m2": 0.135, "over_the_bulk's": 2.61, "over_the_bare_film's": 0.865, "quanta_with_the_chemical_potential_shifted_by_eV": {"-0.2": 7.03, "-0.1": 6.16, "+0.1": 4.18, "+0.2": 3.87}, "conductivity_over_the_bulk's_if_all_states_had_one_lifetime": 1.01}}, "density_of_states_at_the_chemical_potential_per_eV_and_atom_of_the_conductor": 0.599, "the_bulk's_density_of_states": 0.0679, "mean_of_the_two_faces'_work_functions_eV": 5.81, "adsorption_energy_eV_per_atom": -3.26}, "PBEsol": {"lengths_scaled_by": 0.9975, "ballistic_conductance_along": {"[010]": {"in_quanta_of_2e2_over_h_per_nm_of_width": 7.08, "per_area_of_the_cross_section_per_fOhm_m2": 0.464, "the_bulk's_per_fOhm_m2": 0.118, "over_the_bulk's": 3.94, "over_the_bare_film's": 0.934, "quanta_with_the_chemical_potential_shifted_by_eV": {"-0.2": 8.23, "-0.1": 8.51, "+0.1": 5.77, "+0.2": 5.54}, "conductivity_over_the_bulk's_if_all_states_had_one_lifetime": 2.17}, "[1-1-1]": {"in_quanta_of_2e2_over_h_per_nm_of_width": 5.59, "per_area_of_the_cross_section_per_fOhm_m2": 0.366, "the_bulk's_per_fOhm_m2": 0.156, "over_the_bulk's": 2.35, "over_the_bare_film's": 0.883, "quanta_with_the_chemical_potential_shifted_by_eV": {"-0.2": 7.13, "-0.1": 6.37, "+0.1": 4.3, "+0.2": 3.78}, "conductivity_over_the_bulk's_if_all_states_had_one_lifetime": 0.905}}, "density_of_states_at_the_chemical_potential_per_eV_and_atom_of_the_conductor": 0.662, "the_bulk's_density_of_states": 0.0801, "mean_of_the_two_faces'_work_functions_eV": 5.72, "adsorption_energy_eV_per_atom": -3.25}, "RPBE": {"lengths_scaled_by": 1.0085, "ballistic_conductance_along": {"[010]": {"in_quanta_of_2e2_over_h_per_nm_of_width": 6.94, "per_area_of_the_cross_section_per_fOhm_m2": 0.449, "the_bulk's_per_fOhm_m2": 0.112, "over_the_bulk's": 4.03, "over_the_bare_film's": 0.925, "quanta_with_the_chemical_potential_shifted_by_eV": {"-0.2": 8.03, "-0.1": 8.34, "+0.1": 5.63, "+0.2": 5.38}, "conductivity_over_the_bulk's_if_all_states_had_one_lifetime": 2.23}, "[1-1-1]": {"in_quanta_of_2e2_over_h_per_nm_of_width": 5.48, "per_area_of_the_cross_section_per_fOhm_m2": 0.355, "the_bulk's_per_fOhm_m2": 0.145, "over_the_bulk's": 2.44, "over_the_bare_film's": 0.869, "quanta_with_the_chemical_potential_shifted_by_eV": {"-0.2": 7.12, "-0.1": 6.29, "+0.1": 4.21, "+0.2": 3.68}, "conductivity_over_the_bulk's_if_all_states_had_one_lifetime": 0.941}}, "density_of_states_at_the_chemical_potential_per_eV_and_atom_of_the_conductor": 0.672, "the_bulk's_density_of_states": 0.0802, "mean_of_the_two_faces'_work_functions_eV": 5.58, "adsorption_energy_eV_per_atom": -2.88}}, "agreement_on_the_conductance_per_area": {"[010]": {"range_across_methods_as_percent_of_their_mean": 4, "it_is": "above the bulk's in every method"}, "[1-1-1]": {"range_across_methods_as_percent_of_their_mean": 4, "it_is": "above the bulk's in every method"}}, "inside_the_film": {"about": "In r²SCAN. The shares of the conductance along [010] weigh each state by its projections on the atoms' spheres, which favour d orbitals.", "layers": 12, "spacings_of_the_top_layers_in_the_bulk_and_here_A": [[0.994, 1.013], [0.994, 0.918], [0.976, 1.019]], "the_cover": {"atoms_per_nm2": 7.4, "height_over_the_conductor's_highest_atom_A": 0.81, "bonds_within_1.25_times_its_shortest_A": {"Si": [1.61]}, "percent_of_the_conductance": 6.2}, "percent_of_the_conductance_by_layer_from_the_top": [["Si", 2.2], ["Mo", 28.9], ["Si", 0.9], ["Si", 1.7], ["Mo", 15.1], ["Si", 0.9], ["Si", 0.6], ["Mo", 15.8], ["Si", 0.9], ["Si", 0.8], ["Mo", 22.6], ["Si", 3.5]]}, "structure_in_r²SCAN": {"repeat_A": [[3.2033, 0.0, 0.0], [1.6017, 4.2253, 0.0]], "currents'_directions": {"[010]": [1.0, 0.0, 0.0], "[1-1-1]": [0.354, 0.935, 0.0]}, "atoms_A": [["Si", 1.608, 5.266, 7.672], ["Mo", 3.209, 3.501, 8.557], ["Si", 3.209, 5.963, 9.464], ["Si", 1.608, 4.145, 10.446], ["Mo", 0.006, 2.34, 11.461], ["Si", 3.209, 4.766, 12.445], ["Si", 1.608, 2.949, 13.427], ["Mo", 1.608, 5.376, 14.4], ["Si", 3.209, 3.585, 15.41], ["Si", 3.209, 6.032, 16.429], ["Mo", 1.608, 4.254, 17.347], ["Si", 0.006, 2.505, 18.36], ["O", 0.006, 1.108, 19.168]]}, "run_times": ["r²SCAN relaxation of a bulk crystal, in VASP, 2 runs (3 atoms): 66 to 120 s each on 16 vCPUs (AMD EPYC).", "r²SCAN bands of a bulk crystal, in VASP (3 atoms): 1,870 s on 32 vCPUs (AMD EPYC).", "PBEsol relaxation of a bulk crystal, in VASP, 2 runs (3 atoms): 22 to 82 s each on 16 vCPUs (AMD EPYC).", "PBEsol bands of a bulk crystal, in VASP (3 atoms): 636 s on 32 vCPUs (AMD EPYC).", "RPBE relaxation of a bulk crystal, in VASP, 2 runs (3 atoms): 21 to 88 s each on 16 vCPUs (AMD EPYC).", "RPBE bands of a bulk crystal, in VASP (3 atoms): 575 s on 32 vCPUs (AMD EPYC).", "PBEsol relaxation of a film, in VASP, 10 runs (12 to 13 atoms): 88 to 1,290 s each on 16 vCPUs (AMD EPYC).", "r²SCAN relaxation of a film, in VASP, 4 runs (12 to 13 atoms): 971 to 1,932 s each on 16 vCPUs (AMD EPYC, Intel Xeon).", "r²SCAN single point of a film, in VASP, 7 runs (12 to 13 atoms): 350 to 1,498 s each on 16 vCPUs (AMD EPYC, Intel Xeon).", "r²SCAN bands of a film, in VASP, 2 runs (12 to 13 atoms): 1,992 to 5,272 s each on 16 vCPUs (AMD EPYC).", "r²SCAN single point of a bulk crystal, in VASP (3 atoms): 421 s on 16 vCPUs (AMD EPYC).", "PBEsol bands of a film, in VASP, 2 runs (12 to 13 atoms): 944 to 1,957 s each on 16 vCPUs (AMD EPYC).", "PBEsol single point of a bulk crystal, in VASP (3 atoms): 301 s on 16 vCPUs (AMD EPYC).", "RPBE bands of a film, in VASP, 2 runs (12 to 13 atoms): 797 to 3,140 s each on 16 vCPUs (AMD EPYC).", "RPBE single point of a bulk crystal, in VASP (3 atoms): 312 s on 16 vCPUs (AMD EPYC).", "r²SCAN relaxation of a molecule, in VASP, 2 runs (2 atoms): 24 to 63 s each on 16 vCPUs (AMD EPYC).", "r²SCAN single point of a molecule, in VASP (2 atoms): 34 s on 16 vCPUs (AMD EPYC).", "PBEsol single point of a film, in VASP (12 atoms): 190 s on 16 vCPUs (Intel Xeon).", "PBEsol relaxation of a molecule, in VASP, 2 runs (2 atoms): 14 to 30 s each on 16 vCPUs (AMD EPYC).", "PBEsol single point of a molecule, in VASP (2 atoms): 14 s on 16 vCPUs (AMD EPYC).", "RPBE single point of a film, in VASP (12 atoms): 386 s on 16 vCPUs (AMD EPYC).", "RPBE relaxation of a molecule, in VASP, 2 runs (2 atoms): 17 to 28 s each on 16 vCPUs (AMD EPYC).", "RPBE single point of a molecule, in VASP (2 atoms): 13 s on 16 vCPUs (AMD EPYC)."]}